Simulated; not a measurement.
{"formula": "InSn5", "space_group": "P-1", "property": "optical response and colour of a metal", "method": {"name": "r²SCAN", "program": "dft", "known_error": "In our tests on 21 metals, its reflectance near 633 nm missed the measured one by 4 percentage points in the median, but by 19 to 28 in copper, TiN and AuAl₂, and in an earlier test by 38 in VN."}, "notes": ["The spectrum is that of independent particles, without local fields or spin–orbit coupling. The free electrons' damping isn't calculated, but taken as 0.1 eV. The transitions between bands are smeared by 0.1 eV, and their lifetimes, which would smooth peaks and dips, are left out.", "A reflectance is a flat surface's at normal incidence, and the colour is that of its mirror reflection in daylight. They and ε are means over polarisations. The film is free-standing and has that mean ε, and the sunlight is AM1.5G. The sphere is far smaller than the wavelength, and a value for a range is a mean over photon energy.", "The lowest plasmon is taken as the first energy at which ε₁ rises through zero with an ε₂ under 2, or under 5 if that zero is sharp. The strongest peak of energy loss can lie far higher. Over 8 eV ε₁ often grazes zero, so the plasmon can be many eV wide, and another zero could have counted. Its energy hasn't been tested against measurement.", "The remaining notes are on the crystal's structure and ground state.", "r²SCAN puts grey tin, the reference for Sn, about 0.1 eV per atom too far below white tin, the metal (against the real difference in Mehl et al., arXiv:2010.07168). So a metal's formation energy can be about 0.1 eV too high for each Sn atom, as our fit to measured intermetallics also finds, with a wide scatter. That changes its energy above the hull only where elemental Sn is a competing phase."], "caution": "The crystal's structure or ground state is in some doubt; see the notes after the results.", "values": {"unscreened_plasma_energy_of_free_electrons_eV": 8.87, "least_unscreened_plasma_energy_over_polarisations_eV": 8.13, "polarisation_of_plasmon_and_onset": "in the direction in which the crystal conducts best", "lowest_plasmon_eV": 13.09, "interband_onset_eV": null, "reflectance_percent": {"450 nm": 88, "550 nm": 86, "633 nm": 83, "650 nm": 82}, "permittivity_at_633_nm": {"ε1": -41, "ε2": 35}, "interband_ε2": {"0.5 eV": 87, "0.75 eV": 32, "1 eV": 26, "1.25 eV": 34, "1.5 eV": 49, "2 eV": 31, "3 eV": 6.0, "5 eV": 4.3}, "plasmonic_quality_−ε1/ε2_at_633_nm": 1.2, "colour_CIELAB": {"L*": 94, "a*": -1, "b*": -1, "C*": 2}, "sunlight_absorbed_by_an_opaque_piece_percent": 15, "daylight_through_a_10_nm_film_percent": 10, "width_of_hyperbolic_range_eV": 0.0, "absorption_of_a_small_sphere_in_water_um2_per_um3": {"400 to 700 nm": 4.3, "700 to 1350 nm": 2.0}, "mean_interband_ε2_from_800_to_2500_nm": 39}, "structure": {"cell": {"a": 3.232, "b": 8.227, "c": 6.868, "alpha": 111.54, "beta": 103.93, "gamma": 90.57}, "sites": [["In", "1d", 0.5, 0, 0], ["Sn", "1c", 0, 0.5, 0], ["Sn", "2i", 0.3342, 0.166, 0.6676], ["Sn", "2i", 0.8282, 0.6674, 0.6633]], "relaxed_in": "r²SCAN", "starting_structure": "a calculated one from the Alexandria database"}, "ground_state": {"method": "r²SCAN", "program": "dft", "energy_above_hull_meV_per_atom": 104, "magnetic_order": "none"}, "notes_on_the_results": {"notes": ["The free electrons' plasma energy is 8.87 eV (9.3 at 11° from a, 9.2 at 46° from b and 8.1 at 26° from c). The plasmon is given for light polarised in the direction in which the crystal conducts best. With the transitions between bands, the lowest plasmon lies at 13.09 eV, where that polarisation's ε₁ rises through zero and ε₂, with the free electrons' part, is 0.14.", "Up to 8 eV, the mean ε₂ of the transitions between bands has local peaks of 48 at 1.6 eV and 4.3 at 5.0 eV. For light polarised in the direction in which the crystal conducts best, the ε₂ of the transitions between bands is already over 1 at 0.3 eV, the lowest energy that is looked at, so no onset is given. A clear window, in which it stays under 1 just above the plasmon, is looked for only where the plasmon lies under 5 eV.", "At 633 nm, depending on the polarisation, the reflectance runs from 80 to 86%, a contrast of 7 points by the unrounded values.", "Between 0.5 and 5 eV, a small sphere of it in water absorbs with its most prominent peak at 4.49 eV, where its cross-section for each volume is 139 μm² per μm³ and ε is −3.9 + 1.9i for the polarisation that absorbs most. The sphere's plasmon needs ε₁ near −3.5 and a small ε₂.", "The remaining notes are on the crystal's structure and ground state.", "The crystal's relaxation moved far from the starting structure."]}, "run_times": {"this_property": ["r²SCAN single point with independent-particle optics (6 atoms, 420 k-points, 210-point k-mesh for the optics, 90 bands, k·p interpolation between the k-points): 58 s on 16 vCPUs (AMD EPYC)."]}}